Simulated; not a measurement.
{"material": "MoTeSe on MoSSe", "family": "stacked monolayers of transition-metal dichalcogenides", "design": {"first": "MoSSe", "second": "MoTeSe"}, "what": "The band offsets of one monolayer on another. The barrier for an electron is the second sheet's conduction edge less the first's, and for a hole the first's valence edge less the second's. Where a sheet's two faces are of different elements, the one named last faces the other sheet. A polar sheet's free structure may be given either way up. No sheet's stability was tested. Structures are Cartesian, in Å.", "method": "Each free sheet is relaxed in r²SCAN+rVV10 within its structure type, after a rough relaxation in PBEsol. Its band edges against the vacuum are HSE06's, with r²SCAN's shift by spin–orbit coupling. A slightly strained common cell, relaxed in r²SCAN+rVV10, adds the dipole that joining makes. It stands for a twisted or incommensurate stack, on which the spacing and binding depend. The sheets' mixing of states and screening of each other are left out, as are excitons, and an alloy is one ordered cell. All is in VASP, without spin polarisation.", "check_against_measurements": {"summary": "Five measured barriers for electrons, all between dichalcogenides of Mo, W or Pt, were missed by 0.07 eV on average, and the difference between two that share a sheet by 0.13 eV, against 0.29 for predicting no change. Three are differences of excitons' energies that neglect their binding, so are probably too small (Baranowski 2017, Catanzaro 2023, Zhao 2024), one is converted from a valence offset (Li 2021, with Goryca 2019's gaps), and the only one from tunnelling spectra was missed by 0.26 eV (Zhang 2025). No polar sheet, no sheet of Zr, Hf or Pd, and no gap or binding energy was checked.", "properties": {"barrier for electrons": {"bar": "missed, with only five measured junctions and four independent changes, where it asks for six of each (their error in a change was 0.13 eV, against 0.29 for predicting none)", "least_change_taken_as_resolved": "0.3 eV"}}, "failed": {"barrier for holes": "an error in a change of 1.12 eV, against a bar of 0.35 and 1.07 for predicting no change, mostly through three doubtful measurements among nine"}}, "caution": "Some of these results are doubtful; see the notes after them.", "first": {"name": "MoSSe", "formula": "MoSeS", "structure_type": "trigonal prisms, like MoS₂", "edges_against_the_facing_vacuum_eV": {"r2SCAN": {"valence": -5.475, "conduction": -3.816}, "HSE06": {"valence": -5.696, "conduction": -3.662}, "HSE06_with_spin_orbit_shift": {"valence": -5.606, "conduction": -3.668}}, "edges_in_this_cell's_zone": ["K", "K"], "gap_eV": 1.938, "least_direct_gap_eV": 1.938, "vacuum_rise_from_far_to_facing_side_eV": -0.748, "before_relaxing": {"symbols": ["S", "Mo", "Se"], "cell": [[3.1571, 0.0, 0.0], [-1.57855, 2.734129, 0.0], [0.0, 0.0, 17.374148]], "positions": [[-0.0, 1.822753, 7.0], [0.0, 0.0, 8.576602], [-0.0, 1.822753, 10.374148]]}, "relaxed": {"symbols": ["S", "Mo", "Se"], "cell": [[3.239897, 0.0, 0.0], [-1.619949, 2.805833, 0.0], [0.0, 0.0, 17.215508]], "positions": [[-0.0, 1.870555, 7.0], [-0.0, 0.0, 8.522285], [-0.0, 1.870555, 10.215508]]}}, "second": {"name": "MoTeSe", "formula": "MoTeSe", "structure_type": "trigonal prisms, like MoS₂", "edges_against_the_facing_vacuum_eV": {"r2SCAN": {"valence": -5.721, "conduction": -4.343}, "HSE06": {"valence": -5.924, "conduction": -4.208}, "HSE06_with_spin_orbit_shift": {"valence": -5.808, "conduction": -4.215}}, "edges_in_this_cell's_zone": ["K", "K"], "gap_eV": 1.592, "least_direct_gap_eV": 1.592, "vacuum_rise_from_far_to_facing_side_eV": 0.82, "before_relaxing": {"symbols": ["Se", "Mo", "Te"], "cell": [[3.3536, 0.0, 0.0], [-1.6768, 2.904303, 0.0], [0.0, 0.0, 17.613473]], "positions": [[-0.0, 1.936202, 7.0], [0.0, 0.0, 8.674731], [-0.0, 1.936202, 10.613473]]}, "relaxed": {"symbols": ["Se", "Mo", "Te"], "cell": [[3.423682, 0.0, 0.0], [-1.711841, 2.964995, 0.0], [0.0, 0.0, 17.458476]], "positions": [[-0.0, 1.976664, 7.0], [-0.0, 0.0, 8.606471], [-0.0, 1.976664, 10.458476]]}}, "alignment": "type II, with electrons in MoTeSe and holes in MoSSe, 1.43 eV apart", "barriers_from_first_into_second_eV": {"electron": -0.51, "hole": 0.164}, "stack": {"principal_strains": [[0.0077, 0.0077], [-0.0075, -0.0075]], "spacing_A": 3.526, "rigid_binding_meV_per_A2": 17.5, "rise_of_second_sheet_by_the_dipole_eV": 0.038, "before_relaxing": {"symbols": ["S", "Mo", "Se", "S", "Mo", "Se", "S", "Mo", "Se", "S", "Mo", "Se", "S", "Mo", "Se", "S", "Mo", "Se", "S", "Mo", "Se", "S", "Mo", "Se", "S", "Mo", "Se", "S", "Mo", "Se", "S", "Mo", "Se", "S", "Mo", "Se", "S", "Mo", "Se", "Se", "Mo", "Te", "Se", "Mo", "Te", "Se", "Mo", "Te", "Se", "Mo", "Te", "Se", "Mo", "Te", "Se", "Mo", "Te", "Se", "Mo", "Te", "Se", "Mo", "Te", "Se", "Mo", "Te", "Se", "Mo", "Te", "Se", "Mo", "Te", "Se", "Mo", "Te"], "cell": [[11.771137, 0.0, 0.0], [-5.885569, 10.194102, 0.0], [0.0, 0.0, 23.949984]], "positions": [[-1.358209, 8.103004, 7.0], [-2.716417, 9.40994, 8.522285], [-1.358209, 8.103004, 10.215508], [1.810943, 7.318842, 7.0], [0.452735, 8.625778, 8.522285], [1.810943, 7.318842, 10.215508], [4.980095, 6.534681, 7.0], [3.621888, 7.841617, 8.522285], [4.980095, 6.534681, 10.215508], [8.149248, 5.750519, 7.0], [6.79104, 7.057455, 8.522285], [8.149248, 5.750519, 10.215508], [-0.452737, 4.966357, 7.0], [-1.810944, 6.273293, 8.522285], [-0.452737, 4.966357, 10.215508], [2.716415, 4.182196, 7.0], [1.358208, 5.489132, 8.522285], [2.716415, 4.182196, 10.215508], [5.885568, 3.398034, 7.0], [4.52736, 4.70497, 8.522285], [5.885568, 3.398034, 10.215508], [9.05472, 2.613872, 7.0], [7.696512, 3.920808, 8.522285], [9.05472, 2.613872, 10.215508], [0.452735, 1.829711, 7.0], [-0.905472, 3.136647, 8.522285], [0.452735, 1.829711, 10.215508], [3.621888, 1.045549, 7.0], [2.26368, 2.352485, 8.522285], [3.621888, 1.045549, 10.215508], [6.79104, 0.261387, 7.0], [5.432832, 1.568323, 8.522285], [6.79104, 0.261387, 10.215508], [4.074623, 9.671327, 7.0], [8.601984, 0.784162, 8.522285], [4.074623, 9.671327, 10.215508], [-4.527361, 8.887166, 7.0], [0.0, 0.0, 8.522285], [-4.527361, 8.887166, 10.215508], [8.157424, 0.169999, 13.491508], [9.138352, 1.869017, 15.097979], [8.157424, 0.169999, 16.949984], [5.21464, 5.26705, 13.491508], [6.195568, 6.966068, 15.097979], [5.21464, 5.26705, 16.949984], [5.21464, 1.869016, 13.491508], [6.195568, 3.568034, 15.097979], [5.21464, 1.869016, 16.949984], [-0.670929, 8.665084, 13.491508], [6.195568, 0.17, 15.097979], [-0.670929, 8.665084, 16.949984], [2.271855, 6.966067, 13.491508], [3.252784, 8.665085, 15.097979], [2.271855, 6.966067, 16.949984], [2.271856, 3.568033, 13.491508], [3.252784, 5.267051, 15.097979], [2.271856, 3.568033, 16.949984], [2.271856, 0.169999, 13.491508], [3.252784, 1.869017, 15.097979], [2.271856, 0.169999, 16.949984], [-0.670929, 5.26705, 13.491508], [0.31, 6.966068, 15.097979], [-0.670929, 5.26705, 16.949984], [-0.670928, 1.869016, 13.491508], [0.31, 3.568034, 15.097979], [-0.670928, 1.869016, 16.949984], [5.214639, 8.665084, 13.491508], [0.31, 0.17, 15.097979], [5.214639, 8.665084, 16.949984], [-3.613713, 6.966067, 13.491508], [-2.632785, 8.665085, 15.097979], [-3.613713, 6.966067, 16.949984], [8.157424, 3.568033, 13.491508], [-2.632784, 5.267051, 15.097979], [8.157424, 3.568033, 16.949984]]}, "relaxed": {"symbols": ["S", "Mo", "Se", "S", "Mo", "Se", "S", "Mo", "Se", "S", "Mo", "Se", "S", "Mo", "Se", "S", "Mo", "Se", "S", "Mo", "Se", "S", "Mo", "Se", "S", "Mo", "Se", "S", "Mo", "Se", "S", "Mo", "Se", "S", "Mo", "Se", "S", "Mo", "Se", "Se", "Mo", "Te", "Se", "Mo", "Te", "Se", "Mo", "Te", "Se", "Mo", "Te", "Se", "Mo", "Te", "Se", "Mo", "Te", "Se", "Mo", "Te", "Se", "Mo", "Te", "Se", "Mo", "Te", "Se", "Mo", "Te", "Se", "Mo", "Te", "Se", "Mo", "Te"], "cell": [[11.771137, 0.0, 0.0], [-5.885569, 10.194102, 0.0], [0.0, 0.0, 24.203574]], "positions": [[-1.358602, 8.10332, 7.000413], [-2.717065, 9.410066, 8.516141], [-1.360274, 8.100492, 10.198068], [1.8111, 7.318872, 7.000159], [0.451204, 8.626264, 8.51405], [1.807218, 7.32094, 10.195085], [4.979008, 6.535581, 7.000577], [3.621583, 7.842353, 8.515365], [4.979161, 6.53663, 10.201476], [8.150043, 5.751483, 7.000741], [6.791264, 7.057469, 8.516268], [8.149654, 5.747049, 10.201289], [-0.452951, 4.966218, 7.0], [-1.811424, 6.272512, 8.513858], [-0.451395, 4.96454, 10.193415], [2.715344, 4.182605, 7.000361], [1.358539, 5.489621, 8.512681], [2.718749, 4.185511, 10.197226], [5.885632, 3.398151, 7.001192], [4.528143, 4.706092, 8.514947], [5.886594, 3.398508, 10.204777], [9.055825, 2.614462, 7.000742], [7.69718, 3.920274, 8.515501], [9.055948, 2.611921, 10.202207], [0.45295, 1.831282, 7.000999], [-0.90489, 3.135533, 8.514441], [0.456106, 1.830396, 10.200485], [3.621876, 1.044291, 7.000809], [2.26453, 2.352974, 8.515012], [3.623226, 1.046479, 10.203075], [6.791278, 0.260246, 7.000905], [5.432643, 1.568542, 8.51574], [6.788347, 0.261678, 10.202839], [4.073145, 9.670537, 7.001231], [8.601451, 0.783691, 8.515752], [4.072805, 9.672567, 10.202839], [-4.525987, 8.886228, 7.001259], [0.000131, -0.000257, 8.516315], [-4.527273, 8.886446, 10.203518], [8.158412, 0.170994, 13.724217], [9.137866, 1.869802, 15.34143], [8.157567, 0.169766, 17.203223], [5.214749, 5.263479, 13.72478], [6.195275, 6.965922, 15.340328], [5.214606, 5.267004, 17.203198], [5.215649, 1.868389, 13.723112], [6.195174, 3.567575, 15.341637], [5.214645, 1.868984, 17.203297], [-0.667126, 8.667983, 13.728058], [6.196629, 0.170632, 15.341859], [-0.67099, 8.664869, 17.203351], [2.274714, 6.963685, 13.731638], [3.253827, 8.665558, 15.340989], [2.271805, 6.966081, 17.20354], [2.270298, 3.564341, 13.729355], [3.253082, 5.265781, 15.34205], [2.271793, 3.568122, 17.203404], [2.271551, 0.170697, 13.723856], [3.253162, 1.867835, 15.341328], [2.271949, 0.169753, 17.203028], [-0.673193, 5.26918, 13.733204], [0.310601, 6.966709, 15.342449], [-0.670723, 5.266884, 17.203574], [-0.674985, 1.869447, 13.726531], [0.309333, 3.567576, 15.341922], [-0.670678, 1.869093, 17.203255], [5.215653, 8.663525, 13.723984], [0.309892, 0.169881, 15.339997], [5.214604, 8.665118, 17.202964], [-3.613329, 6.968467, 13.725904], [-2.632477, 8.665525, 15.340613], [-3.613641, 6.966026, 17.203199], [8.155032, 3.569305, 13.724257], [-2.634181, 5.267751, 15.341882], [8.157489, 3.568099, 17.203271]]}}, "notes_on_the_results": {"warnings": ["One barrier is too near zero for this method to settle the type of alignment."]}, "run_times": ["r²SCAN+rVV10 relaxation of a free sheet in VASP, on 10×10 k-points (3 atoms): 259 s on 16 vCPUs (AMD EPYC).", "r²SCAN and HSE06 bands of a free sheet in VASP, on 18×18 k-points, 2 runs (3 atoms): 279 to 312 s each on 16 vCPUs (Intel Xeon).", "r²SCAN bands of a free sheet with spin–orbit coupling in VASP, on 36×36 k-points, 2 runs (3 atoms): 416 to 435 s each on 16 vCPUs (Intel Xeon).", "r²SCAN+rVV10 relaxation of a free sheet in VASP, on 9×9 k-points (3 atoms): 276 s on 16 vCPUs (Intel Xeon).", "r²SCAN+rVV10 search for the stack's spacing in VASP, on 2×2 k-points (75 atoms): 4,051 s on 60 vCPUs (AMD EPYC).", "r²SCAN+rVV10 relaxation of the stack in VASP, on 2×2 k-points (75 atoms): 1,915 s on 60 vCPUs (AMD EPYC).", "r²SCAN+rVV10 energy and dipole of the stack in VASP, on 2×2 k-points (75 atoms): 1,265 s on 60 vCPUs (AMD EPYC).", "r²SCAN+rVV10 energy and dipole of the stack's lower sheet in VASP, on 2×2 k-points (39 atoms): 630 s on 60 vCPUs (AMD EPYC).", "r²SCAN+rVV10 energy and dipole of the stack's upper sheet in VASP, on 2×2 k-points (36 atoms): 449 s on 60 vCPUs (AMD EPYC)."]}